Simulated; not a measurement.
{"material": "amorphous SiO₂/largely crystalline HfO₂ with an oxide layer of 50% Dy and 50% In, at 3.6×10¹⁴ cations/cm²", "family": "thinner and thicker dipole layers between amorphous silica and largely crystalline hafnia", "design": {"dopant": "Dy", "codopant": "In", "share": 50, "cations": 4}, "added_cations_1e14_per_cm2": {"Dy": 1.81, "In": 1.81}, "method": "Learned potentials made this structure. NEP89 quenched the two films, and PET-MAD relaxed them, and then, with every mass set to 25 u, melted the middle of the stack at 5000 K, held it at 3200 K for 4.5 ps, cooled it to 1400 K in 9 ps and then to 100 K, and relaxed it. r²SCAN in our DFT code at 500 eV (PAW, Γ point, dipole correction) then relaxed it for up to 12 steps, towards 0.12 eV/Å. Atoms tagged 0 stayed where the potentials put them, and those tagged 2 moved as one body. The undoped stacks' and crystalline oxides' values were calculated beforehand in our DFT code, with the same PAW files. A threshold shift is the vacuum step of a blank, which is the same stack with a layer of HfO₂, less this stack's. The learned potential is poor for open 4f shells, so it melted Y in place of Dy, and only the DFT relaxation tells the two apart. There Dy is trivalent, with its 4f electrons held in the core, so their levels are left out of the gap. The blank's layer has as many cations as this one. What HSE06 adds to the blank is taken from a blank with eight. No cell was tested for whether bonds still join the silica to the hafnia.", "check_against_measurements": "At this dose the method failed its check. With La, Al and Y, mean shifts from the blank were 0.165 V off, where predicting no shift gives 0.166, though the three came out in the measured order. From the stack with no layer, which wasn't the check's zero, they were 0.05 V off. The measured values were interpolated or scaled from other doses, and the other elements and quantities are unchecked at this one. Measured with Dy alone, in other stacks: about −0.25 V from a 1 nm cap, of which an unknown share reached the interface (Van Elshocht et al., Journal of Vacuum Science and Technology B 27, 209, 2009). No measured shift was compared for In.", "limits": "There is no silicon channel, gate metal or fixed charge, and the layer was put at the interface by hand. The potentials have no explicit long-range electrostatics. PET-MAD's energies favour large dipoles more than r²SCAN's do, so it probably exaggerates differences between layers. The slab's free faces can set its gap. The melt's height is fixed by an assumed volume for each oxide, which the added thickness mostly repeats.", "note": "This is one small glass. Its step scatters from glass to glass by 0.6 to 1.2 V, depending on the layer, so only the mean of many is a prediction. A state's shares are as our DFT code divides it among the atoms, and another division would give other shares.", "caution": "Some of these results are doubtful; see the notes after them.", "zero_of_the_shifts": "The blank only adds HfO₂ to HfO₂, which should shift nothing, yet its vacuum step lies 0.21 ± 0.05 V from that of the stack with no layer, for an unknown cause. So the zero of these shifts is unsure by about that much, and those from the blank were mostly more negative than the measured ones. This layer's mean shift is negative from the blank and positive from the stack with no layer, so the calculation doesn't show which way it moves a threshold.", "threshold_shift_of_all_cells_V": {"mean": -0.118, "standard_error": 0.064, "cells": 128, "mean_from_the_stack_with_no_layer": 0.095}, "r2SCAN": {"vacuum_step_hafnia_less_silica_eV": -0.813, "slab_gap_eV": 3.741, "highest_filled_state_shares": {"Si": 0.0, "O": 0.95, "Hf": 0.05, "Dy": 0.0, "In": 0.0}, "lowest_empty_state_shares": {"Si": 0.03, "O": 0.58, "Hf": 0.17, "Dy": 0.03, "In": 0.19}, "threshold_shift_V": -0.745, "largest_force_left_eV_per_angstrom": 0.045, "dopants": {"Dy": {"effective_coordination_number": 4.44, "oxygen_bond_angstrom": 2.197, "share_of_its_oxygens_on_Si": 0.6, "share_of_its_oxygens_on_Hf": 0.5}, "In": {"effective_coordination_number": 4.85, "oxygen_bond_angstrom": 2.115, "share_of_its_oxygens_on_Si": 0.1, "share_of_its_oxygens_on_Hf": 0.9}}, "Si_O_Si_bridges": 45, "oxygens_on_one_Si": 6, "O_O_bonds": 0}, "structure_from_the_learned_potentials": {"cell_angstrom": [10.5, 10.5, 28.0], "elements": "Si O Si O Si O Si Si O O O Si O Si O O O Si O O O O Si O Si O O O O Si O O O O O O Si Si Si Si Si O O O O O Si O O O O O O O O O Si O O O Si Si O O O Si O Si O O Si Si O O Hf Hf O O Hf O Hf O O O O Hf Hf O Hf O Hf O O Hf O O O O O Hf O Hf O O O O Hf O O O O Hf O O Hf O O Hf Hf O O Hf O Hf Hf O Hf O O O Hf O O O Hf O O O O O O Hf Hf O O O Dy O O O In In Dy O", "tags": "0101000011111101111111011001100100101110100001111000001000010100110100101212211221211221122211122111212111112212111122111222121212212212221212221111111111", "positions_angstrom": [[3.743, 9.258, 7.329], [2.671, 3.548, 9.782], [0.996, 9.025, 6.487], [2.706, 0.433, 12.558], [5.669, 6.847, 7.495], [3.729, 0.395, 7.542], [1.188, 6.043, 6.168], [9.689, 3.949, 5.936], [6.034, 8.115, 12.538], [6.541, 8.224, 15.438], [9.523, 3.81, 12.502], [8.703, 1.26, 9.379], [1.415, 7.59, 10.401], [1.392, 3.773, 10.725], [6.398, 7.084, 8.92], [8.26, 6.812, 13.418], [5.008, 4.32, 10.547], [6.156, 4.66, 11.603], [0.163, 4.365, 9.876], [8.853, 10.494, 10.409], [3.618, 7.048, 11.646], [1.152, 2.266, 11.345], [3.985, 4.706, 6.289], [8.382, 1.356, 12.703], [4.012, 1.406, 12.777], [5.349, 4.508, 5.363], [6.988, 3.467, 7.197], [6.879, 3.368, 12.239], [8.669, 2.538, 10.371], [10.188, 5.199, 8.602], [9.614, 4.097, 7.564], [0.145, 0.021, 12.327], [8.946, 6.193, 8.886], [3.477, 3.138, 6.528], [1.683, 5.09, 11.704], [4.702, 2.614, 8.609], [4.768, 7.064, 12.805], [7.65, 7.898, 12.384], [4.182, 3.038, 10.065], [4.295, 1.884, 7.225], [8.398, 2.846, 11.959], [2.595, 9.152, 6.18], [4.532, 5.652, 7.54], [8.241, 4.316, 5.231], [0.747, 9.041, 8.098], [4.31, 1.92, 11.231], [2.016, 6.77, 11.708], [8.102, 7.768, 10.844], [8.271, 9.374, 12.845], [8.18, 1.117, 6.193], [0.695, 7.567, 5.821], [9.844, 1.242, 8.202], [0.072, 10.287, 5.999], [0.232, 5.026, 5.35], [1.668, 10.272, 10.223], [2.716, 5.594, 5.764], [6.854, 4.629, 6.046], [5.634, 1.477, 6.412], [7.288, 1.22, 8.604], [5.529, 5.625, 12.728], [9.772, 1.103, 6.551], [9.077, 0.055, 12.014], [5.046, 8.304, 6.992], [3.22, 8.6, 8.722], [7.325, 5.378, 10.752], [7.681, 6.606, 9.782], [6.85, 6.189, 6.555], [1.745, 8.861, 9.398], [0.929, 5.877, 7.779], [10.278, 2.436, 5.752], [1.451, 0.649, 11.581], [7.044, 1.832, 7.108], [1.784, 1.285, 18.475], [3.096, 3.139, 20.756], [8.113, 10.278, 18.517], [1.848, 6.631, 22.343], [5.951, 4.886, 22.766], [6.11, 5.06, 15.397], [3.148, 10.119, 18.65], [0.701, 4.882, 22.769], [1.848, 3.133, 22.342], [4.402, 10.094, 16.973], [8.346, 3.133, 20.757], [5.201, 0.64, 13.514], [0.956, 6.74, 16.514], [9.76, 8.381, 21.238], [7.098, 3.134, 22.343], [6.976, 4.857, 18.942], [2.936, 3.082, 18.666], [0.704, 8.382, 22.763], [4.51, 8.385, 21.238], [5.625, 10.135, 20.953], [4.208, 4.599, 18.998], [2.481, 3.042, 15.324], [1.613, 4.768, 14.851], [0.703, 1.384, 22.766], [8.345, 6.637, 20.756], [9.376, 3.087, 17.128], [8.986, 6.912, 16.986], [5.297, 8.201, 17.277], [3.144, 4.887, 22.715], [7.973, 6.68, 18.752], [0.374, 6.63, 20.953], [9.511, 1.38, 19.084], [4.353, 8.533, 19.081], [6.994, 8.584, 18.548], [0.188, 1.542, 17.314], [6.536, 6.536, 17.328], [0.376, 3.134, 20.952], [3.094, 10.133, 20.755], [1.77, 9.038, 17.823], [9.761, 4.882, 21.24], [1.417, 3.741, 17.451], [6.976, 1.328, 18.997], [0.036, 8.361, 17.402], [6.547, 3.13, 17.207], [8.395, 1.387, 22.714], [1.847, 10.132, 22.34], [7.491, 6.363, 15.386], [4.227, 1.454, 19.066], [3.921, 3.037, 16.785], [9.761, 1.384, 21.239], [5.952, 1.384, 22.768], [7.096, 6.634, 22.342], [7.991, 3.094, 18.661], [3.145, 8.384, 22.713], [5.448, 4.821, 17.347], [3.144, 1.386, 22.708], [4.097, 6.596, 16.854], [8.392, 4.885, 22.711], [4.51, 4.885, 21.239], [9.749, 10.184, 17.028], [8.396, 8.384, 22.715], [8.344, 10.135, 20.757], [10.323, 4.999, 16.984], [5.624, 3.134, 20.954], [3.095, 6.634, 20.756], [5.953, 8.387, 22.765], [1.159, 1.665, 15.564], [0.372, 10.133, 20.953], [9.207, 5.112, 15.305], [4.512, 1.384, 21.237], [7.098, 10.134, 22.344], [5.624, 6.636, 20.951], [9.548, 8.346, 19.109], [9.56, 5.099, 18.894], [6.754, 10.166, 14.54], [3.497, 2.644, 13.703], [4.081, 7.428, 14.186], [1.283, 7.124, 13.097], [2.658, 6.589, 15.335], [5.541, 1.364, 17.336], [10.334, 5.454, 13.496], [7.166, 0.239, 16.594]]}, "structure_after_r2SCAN": {"cell_angstrom": [10.5, 10.5, 28.0], "elements": "Si O Si O Si O Si Si O O O Si O Si O O O Si O O O O Si O Si O O O O Si O O O O O O Si Si Si Si Si O O O O O Si O O O O O O O O O Si O O O Si Si O O O Si O Si O O Si Si O O Hf Hf O O Hf O Hf O O O O Hf Hf O Hf O Hf O O Hf O O O O O Hf O Hf O O O O Hf O O O O Hf O O Hf O O Hf Hf O O Hf O Hf Hf O Hf O O O Hf O O O Hf O O O O O O Hf Hf O O O Dy O O O In In Dy O", "tags": "0101000011111101111111011001100100101110100001111000001000010100110100101212211221211221122211122111212111112212111122111222121212212212221212221111111111", "positions_angstrom": [[3.743, 9.258, 7.329], [2.763, 3.722, 9.83], [0.996, 9.025, 6.487], [2.773, 0.55, 12.543], [5.669, 6.847, 7.495], [3.729, 0.395, 7.542], [1.188, 6.043, 6.168], [9.689, 3.949, 5.936], [6.066, 8.144, 12.266], [6.651, 8.651, 15.272], [9.611, 3.911, 12.476], [8.705, 1.335, 9.372], [1.371, 7.638, 10.364], [1.444, 3.862, 10.733], [6.398, 7.084, 8.92], [8.318, 7.007, 13.292], [5.205, 4.37, 10.428], [6.213, 4.762, 11.606], [0.202, 4.388, 9.865], [8.914, 10.602, 10.409], [3.633, 7.119, 11.51], [1.209, 2.328, 11.287], [3.985, 4.706, 6.289], [8.468, 1.476, 12.705], [4.044, 1.57, 12.76], [5.349, 4.508, 5.363], [6.988, 3.467, 7.197], [6.956, 3.492, 12.267], [8.656, 2.63, 10.349], [10.188, 5.199, 8.602], [9.614, 4.097, 7.564], [0.212, 0.107, 12.33], [8.946, 6.193, 8.886], [3.477, 3.138, 6.528], [1.673, 5.2, 11.701], [4.702, 2.614, 8.609], [4.794, 7.168, 12.66], [7.682, 8.057, 12.244], [4.256, 3.14, 10.05], [4.295, 1.884, 7.225], [8.463, 2.969, 11.947], [2.595, 9.152, 6.18], [4.532, 5.652, 7.54], [8.241, 4.316, 5.231], [0.747, 9.041, 8.098], [4.371, 2.031, 11.212], [2.042, 6.864, 11.655], [8.202, 7.937, 10.716], [8.278, 9.519, 12.77], [8.18, 1.117, 6.193], [0.695, 7.567, 5.821], [9.844, 1.242, 8.202], [0.072, 10.287, 5.999], [0.232, 5.026, 5.35], [1.715, 10.316, 10.214], [2.716, 5.594, 5.764], [6.854, 4.629, 6.046], [5.634, 1.477, 6.412], [7.288, 1.22, 8.604], [5.445, 5.673, 12.679], [9.772, 1.103, 6.551], [9.153, 0.171, 11.998], [5.046, 8.304, 6.992], [3.22, 8.6, 8.722], [7.405, 5.566, 10.87], [7.717, 6.699, 9.775], [6.85, 6.189, 6.555], [1.749, 8.901, 9.392], [0.929, 5.877, 7.779], [10.278, 2.436, 5.752], [1.519, 0.723, 11.56], [7.044, 1.832, 7.108], [1.857, 1.72, 18.373], [3.168, 3.59, 20.634], [8.184, 10.706, 18.417], [1.919, 7.082, 22.221], [6.023, 5.336, 22.645], [6.211, 5.485, 15.3], [3.208, 10.556, 18.534], [0.773, 5.333, 22.647], [1.92, 3.584, 22.221], [4.447, 10.527, 16.852], [8.418, 3.584, 20.635], [5.259, 0.863, 13.507], [1.021, 7.154, 16.389], [9.831, 8.832, 21.117], [7.17, 3.585, 22.221], [7.063, 5.298, 18.8], [3.012, 3.514, 18.558], [0.775, 8.833, 22.641], [4.582, 8.836, 21.116], [5.697, 10.586, 20.831], [4.274, 5.041, 18.87], [2.544, 3.392, 15.223], [1.648, 5.091, 14.756], [0.775, 1.835, 22.644], [8.417, 7.087, 20.634], [9.455, 3.505, 17.03], [9.051, 7.345, 16.871], [5.345, 8.639, 17.152], [3.216, 5.338, 22.593], [8.039, 7.134, 18.636], [0.445, 7.081, 20.831], [9.578, 1.812, 18.969], [4.415, 8.966, 18.945], [7.054, 9.028, 18.432], [0.257, 1.957, 17.218], [6.587, 6.993, 17.224], [0.448, 3.585, 20.83], [3.166, 10.584, 20.633], [1.818, 9.482, 17.718], [9.832, 5.332, 21.118], [1.489, 4.148, 17.346], [7.043, 1.757, 18.886], [0.104, 8.795, 17.266], [6.612, 3.553, 17.099], [8.467, 1.838, 22.592], [1.918, 10.583, 22.218], [7.581, 6.784, 15.306], [4.303, 1.893, 18.949], [3.988, 3.435, 16.666], [9.832, 1.835, 21.117], [6.024, 1.834, 22.646], [7.168, 7.085, 22.22], [8.056, 3.517, 18.545], [3.217, 8.835, 22.591], [5.527, 5.26, 17.244], [3.216, 1.836, 22.586], [4.155, 7.035, 16.705], [8.464, 5.336, 22.589], [4.582, 5.336, 21.118], [9.809, 10.615, 16.899], [8.467, 8.835, 22.593], [8.416, 10.586, 20.635], [10.409, 5.41, 16.905], [5.696, 3.585, 20.832], [3.167, 7.085, 20.634], [6.025, 8.837, 22.644], [1.214, 2.04, 15.465], [0.443, 10.584, 20.831], [9.272, 5.488, 15.248], [4.584, 1.835, 21.115], [7.17, 10.585, 22.222], [5.696, 7.087, 20.83], [9.622, 8.798, 18.978], [9.648, 5.551, 18.793], [6.956, 10.608, 14.466], [3.506, 2.849, 13.604], [4.144, 7.669, 14.008], [1.347, 7.301, 13.038], [2.686, 6.955, 15.19], [5.599, 1.791, 17.216], [10.335, 5.661, 13.413], [7.232, 0.655, 16.518]]}, "notes_on_the_results": {"known_limit": "Where our DFT code holds a lanthanide's 4f shell in the core, it uses pslibrary's PAW files with an added f projector. That projector was set by agreement with VASP, so a repeat in VASP isn't wholly independent. "}, "run_times": ["melt and quench of 2 cells with the learned potential PET-MAD, 64 runs (154 atoms): 1,740 to 5,097 s each on 4 vCPUs (AMD EPYC, Intel Xeon).", "r²SCAN relaxation in our DFT code, 128 runs (154 atoms): 79 to 1,364 s each on 16 vCPUs (AMD EPYC, Intel Xeon).", "HSE06 single point in our DFT code, 4 runs (154 atoms): 399 to 471 s each on 16 vCPUs (AMD EPYC)."]}